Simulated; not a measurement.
{"formula": "Rb3OsH7", "space_group": "Fmm2", "property": "Mössbauer parameters", "of": {"nucleus": "189Os"}, "method": {"name": "r²SCAN", "program": "dft", "known_error": "These runs use's own PAW data, which differ from the ground state's."}, "notes": ["The parameters are for atoms at rest. Velocities are for the γ ray of 36.2 keV. The coupling is eQVzz, for the ground level's tabulated quadrupole moment Q of +860 mb (Stone, IAEA, INDC(NDS)-0833, 2021).", "The isomer shift is against a source of ¹⁸⁹Ir, from the density at the nucleus by a straight line that is fitted to the measured shifts of 5 sites. So few sites, none of them in an alloy, make the known error itself unsure, and three of them are complex ions, which we calculated in salts of our own choice. We haven't compared this nucleus's calculated couplings with measured ones.", "Spin–orbit coupling is left out, which can move the gradients at and beside Os. In our tests it moved some heavy elements' by next to nothing, and Bi's in Bi₂Se₃ by over half.", "The remaining notes are on the crystal's structure and ground state.", "The gap in r²SCAN is typically 20 to 30% too narrow, by our tests.", "With spin–orbit coupling a gap in r²SCAN is usually too narrow, so it needn't be nearer the real one than the gap without."], "structure": {"cell": {"a": 8.652, "b": 9.255, "c": 8.478}, "sites": [["Rb", "4a", 0, 0, 0], ["Rb", "8b", 0.25, 0.25, 0.2369], ["Os", "4a", 0, 0, 0.4822], ["H", "4a", 0, 0, 0.6812], ["H", "8c", 0, 0.1871, 0.4825], ["H", "8d", 0.1102, 0, 0.3218], ["H", "8d", 0.1859, 0, 0.5387]], "relaxed_in": "r²SCAN", "starting_structure": "a calculated one from the Alexandria database"}, "values": {"sites": {"Os": {"isomer_shift_mm_per_s": 0.09, "quadrupole_coupling_mm_per_s": -9.98, "Vzz_1e21_V_per_m2": -14.0, "asymmetry": 0.1, "Vzz_axis": "along b (towards a neighbouring H)"}}}, "ground_state": {"method": "r²SCAN", "program": "dft", "energy_above_hull_meV_per_atom": 0, "magnetic_order": "none"}, "notes_on_the_results": {"notes": ["By Löwdin's projections in the DFT code, Os's d orbitals hold 7.27 electrons, and dxy + dx²−y² − (dxz + dyz)/2 − dz² is −0.59, with z along the axis of Vzz. These counts move charge from anions to cations, so they compare only between sites with like neighbours, and to about 0.03 electron. A positive imbalance makes Vzz more positive, but uneven p orbitals, which aren't counted, often outweigh it."]}, "run_times": {"this_property": ["r²SCAN single point with electric field gradients (11 atoms, 6×6×6 k-mesh): 13 s on 4 vCPUs (Intel Xeon).", "r²SCAN single point (11 atoms, 6×6×6 k-mesh): 20 s on 4 vCPUs (Intel Xeon).", "Together these used 2.2 vCPU-minutes."]}}